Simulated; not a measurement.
{"film": "amorphous InGaZnO₄ of low density (5.53 g/cm³)", "defect": "one added H", "method": "Plane-wave PAW DFT in VASP 6.6.1, with the potentials In_d, Ga_d_GW, Zn, O and H, at 450 eV, in a periodic amorphous cell of about 72 metal atoms, made self-consistent at the one k-point (¼, ¼, ¼). Each run begins with a rough one in PBEsol, which in a charged cell gives a BRMIX warning, as it starts from neutral atoms. Every run is a single point at a structure that r²SCAN relaxed in our DFT code, in a cell that a learned potential had quenched. A defect's structure is a minimum from a search about one site. It needn't be the lowest there, nor its charge the stable one. The cell has one defect for about 100 O, and a uniform background cancels any charge. Its O are matched to the perfect film's by the least movement, which also names any vacant site, and a distance from the defect is from the nearest of that site and its H. r²SCAN and LAK are meta-GGAs, and HSE06 is a screened hybrid. A quadrupole coupling, as NMR sees it, is C_Q = eQV_zz/h, where V_zz is the largest principal value in size of the electric field gradient at the nucleus, with the atoms at rest and no spin. η is that tensor's asymmetry, from 0 to 1, and near 1 the sign of C_Q means little. Q is 2.85783 for ²H, −25.58 for ¹⁷O, 772 for ¹¹⁵In, 107 for ⁷¹Ga and 122 for ⁶⁷Zn, in mb (Pyykkö, Mol. Phys. 116, 1328, 2018), the last good to 8%. The cores are frozen, so their polarisation is left out. The atoms described are any H, any hydroxyl's O, the nearest metal to any H on metal and, where electrons are trapped, the nearby metal or pair of metals whose spheres gain most s electrons in r²SCAN. Beside an H, those must also match the metals that hold the electrons in our DFT code. If that leaves no O or no metal, the most changed one is added, which is that within 4 Å whose 1s level the defect moves most, up or down. In, Ga and Zn count as bonded to O within 2.65, 2.35 and 2.5 Å, and to H within 2.45, 2.2 and 2.25, and H to O within 1.3.", "film's_making": "The film is modelled by 8 cubic, periodic and stoichiometric cells of 168 atoms, with no surface and no hydrogen of their own. A learned potential cooled each from a melt, at 10 K/ps from 1,900 to 700 K, in a swollen box that it then released, which left it less dense, with wider voids. r²SCAN relaxed the cells to zero pressure, though a cube keeps a shear stress of about 1 GPa, and aged them: it put a vacancy (neutral, and +2) or a proton at each O, or a hydride beside each metal atom, relaxed, undid that and relaxed again, and kept any form that was over 0.04 eV lower with no O–O or metal–metal bond. A wider search can still find lower ones. A sputtered or ALD film isn't made so, and its structure may differ.", "known_errors": "Against PySCF's r²SCAN with all electrons in 11 small molecules, the gradients at In, Ga and Zn were on average 10 to 12% too small with the usual potentials, and 2 to 4% with semicore ones, which free the next s and p shells. With either they were about 4% too small at O, and 3% too large at H. In four cells of amorphous InGaZnO₄, semicore potentials raised In's by 10%, Ga's by 9% and Zn's by 4%. No value here is corrected for that. In five defects' cells with the usual potentials, a cutoff of 600 eV or four k-points moved an element's in r²SCAN by under 1% on average. No larger cell was tried, and no second code has repeated a film.", "lab_check": "Against seven measured couplings of Zn, Ga and O in crystalline oxides and hydroxides, r²SCAN's median miss was 20%, which misses our bar of 15%, LAK's 20% and HSE06's 18%. r²SCAN's were 20 to 26% too small at three Ga, 43% at the one Zn, and up to 17% too large at three O. With semicore potentials, which we tried afterwards, its median miss was 18%. We found none at In or H, or in a film.", "series": "Quadrupole couplings: added H atoms in amorphous InGaZnO₄ of low density (5.53 g/cm³)", "cell": {"name": "cell 5, site 152", "atoms_with_no_defect": "In24 Ga24 Zn24 O96", "side_Å": 13.09, "film's_density_g/cm³": 5.53}, "charge": "−1", "hydrogen_is": "H on metal", "atoms_within_4_Å_of_the_defect_or_described_below,_by_their_numbers_in_this_cell,_xyz_in_Å": "H 168: 0.00 0.00 0.00; In 1: 0.49 -0.08 1.65; O 105: -0.13 -2.48 -0.96; O 126: 2.58 0.16 0.80; O 76: -0.88 2.61 0.28; O 107: -2.51 -1.06 0.56; O 160: 0.89 0.77 -2.54; Ga 38: -1.95 -2.01 -0.89; In 22: 0.34 -1.25 -2.64; O 152: -1.21 0.82 2.62; O 119: 0.00 -2.22 2.18; O 78: -1.76 -1.07 -2.46; Ga 24: 3.14 -1.39 0.02; O 102: 2.61 -1.32 -1.85; Ga 44: 0.61 3.43 -0.42; Zn 60: -2.06 -2.13 2.09; Zn 54: -1.06 2.70 2.23; Ga 45: 2.69 0.49 -2.47; O 81: 1.31 -0.19 3.60; O 154: 1.95 3.24 0.81", "about_this_form": ["This form came from a search for H on metal, which usually isn't the lowest at this charge: in r²SCAN a hydroxyl beside a metal–metal bond is often lower.", "The film doesn't go back once this defect is undone, so its changes include a lasting rearrangement."], "nuclei": [{"nucleus": "²H of atom 168", "is": "an H on metal", "neighbours_(and_how_many_O_each_metal_has)": "In at 1.72 Å (4 O); nearest O at 2.66 and 2.71 Å", "C_Q_MHz": {"r²SCAN": 0.062, "LAK": 0.065, "HSE06": 0.063}, "η": {"r²SCAN": 0.02, "LAK": 0.02, "HSE06": 0.01}}, {"nucleus": "¹⁷O of atom 126", "is": "the most changed O within 4 Å", "neighbours_(and_how_many_O_each_metal_has)": "Ga at 1.82 Å (4 O), In at 2.16 Å (6 O), In at 2.28 Å (4 O)", "from_the_defect_Å": 2.71, "in_the_perfect_film": "Ga at 1.85 Å (4 O), In at 2.10 Å (5 O), In at 2.35 Å (6 O)", "moved_from_there_Å": 0.35, "in_the_perfect_film_in_r²SCAN": {"C_Q_MHz": 6.02, "η": 0.54}, "C_Q_MHz": {"r²SCAN": 5.62, "LAK": 5.29, "HSE06": 5.83}, "η": {"r²SCAN": 0.56, "LAK": 0.59, "HSE06": 0.56}}, {"nucleus": "¹¹⁵In of atom 1", "is": "the nearest metal to an H on metal", "neighbours": "O at 2.12, 2.15, 2.26 and 2.28 Å; H at 1.72 Å; nearest metal Zn at 3.24 Å", "from_the_defect_Å": 1.72, "in_the_perfect_film": "O at 2.10, 2.11, 2.15, 2.21 and 2.24 Å; nearest metal Zn at 2.93 Å", "moved_from_there_Å": 0.62, "in_the_perfect_film_in_r²SCAN": {"C_Q_MHz": -143, "η": 0.23}, "C_Q_MHz": {"r²SCAN": -508, "LAK": -501, "HSE06": -535}, "η": {"r²SCAN": 0.69, "LAK": 0.69, "HSE06": 0.69}}], "other_atoms_within_4_Å": {"columns": "the atom (and its neighbours), its distance from the defect in Å, C_Q in MHz in the perfect film in r²SCAN, the same here in r²SCAN, LAK and HSE06, and η here in r²SCAN", "rows": ["O 105 (InGa2) 2.66 3.50 3.80 3.60 3.91 0.40", "O 76 (InGaZn) 2.77 4.50 4.92 4.63 5.07 0.85", "O 107 (GaZn2) 2.78 5.10 5.87 5.56 6.01 0.18", "O 160 (In2Ga) 2.79 3.78 4.08 3.83 4.28 0.20", "Ga 38 (4 O) 2.94 20.8 17.7 17.6 18.3 0.59", "In 22 (5 O) 2.94 190 -193 -190 -203 0.70", "O 152 (In2Zn, was In2Zn2) 3.00 4.34 5.01 4.65 5.25 0.52", "O 119 (In2GaZn) 3.11 -3.02 -3.67 -3.53 -3.71 0.08", "O 78 (InGa2) 3.21 3.11 3.81 3.44 4.06 0.38", "Ga 24 (4 O) 3.43 14.8 15.8 15.9 16.4 0.97", "O 102 (InGa2Zn) 3.46 -2.13 -2.25 -2.18 -2.34 0.73", "Ga 44 (4 O) 3.51 17.9 18.2 18.4 19.1 0.66", "Zn 60 (4 O, was 5 O) 3.63 -18.6 -17.0 -17.2 -17.6 0.23", "Zn 54 (4 O) 3.66 -20.7 17.0 17.2 17.4 0.62", "Ga 45 (4 O) 3.69 19.6 18.1 18.2 18.8 0.94", "O 81 (In3, was In4) 3.84 2.18 4.28 3.96 4.54 0.11", "O 154 (InGaZn) 3.87 4.17 4.12 3.76 4.37 0.69"]}, "run_times": ["r²SCAN ground state, with core levels and field gradients, in VASP, 2 runs (168 to 169 atoms): 616 to 653 s each on 16 vCPUs (Intel Xeon).", "LAK ground state, with core levels and field gradients, in VASP (169 atoms): 845 s on 16 vCPUs (Intel Xeon).", "HSE06 ground state, with core levels and field gradients, in VASP (169 atoms): 3,110 s on 16 vCPUs (Intel Xeon)."]}